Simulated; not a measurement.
{"material": "amorphous Ge₄₀As₂₆Se₃₄", "nominal_atomic_percent": {"As": 26.0, "Ge": 40.0, "Se": 34.0}, "how_its_cells_were_made": "A learned potential (a NEP) cooled 6 melts of about 100 atoms (starting temperature 1200 K) at 0.7 K/ps, under 0.3 GPa, and another, PET-MAD, annealed them. VASP, in r²SCAN+rVV10 without spin, then relaxed each glass's atoms and volume at 0 K. The melts were cooled under a load, which was chosen to bring six trial glasses near their measured densities. So fast a quench leaves more disorder than a real glass has, and the composition may really crystallise or unmix.", "cell": "Number 5 of 6. One cell's values scatter about the glass's.", "atoms_in_the_cell": {"As": 26, "Ge": 40, "Se": 34}, "structure": {"method": "A learned potential's quench, last relaxed in r²SCAN+rVV10 by our DFT code.", "cubic_cell_side_angstrom": 13.799, "positions_angstrom": {"As": [[6.37, 5.51, 10.32], [4.0, 8.61, 3.57], [7.25, 8.77, 13.01], [8.12, 4.59, 12.67], [11.93, 5.01, 13.25], [10.26, 6.23, 9.59], [9.44, 1.57, 5.32], [5.22, 13.59, 9.43], [12.35, 4.87, 9.53], [11.67, 3.01, 11.87], [7.96, 13.25, 7.33], [6.73, 0.95, 0.49], [10.82, 11.98, 4.81], [6.39, 8.23, 3.31], [8.86, 0.22, 1.5], [10.2, 11.02, 1.25], [6.76, 12.61, 13.12], [11.86, 1.63, 4.65], [9.28, 2.38, 12.38], [12.96, 13.21, 4.5], [8.36, 5.49, 1.21], [9.21, 2.37, 9.87], [3.37, 4.67, 4.41], [1.92, 7.8, 6.73], [1.63, 12.57, 1.86], [13.04, 13.26, 1.94]], "Ge": [[6.58, 7.22, 1.03], [1.92, 4.16, 6.37], [10.55, 7.92, 6.33], [10.08, 5.99, 12.02], [3.81, 2.22, 9.54], [11.4, 8.9, 0.66], [9.63, 8.25, 12.79], [11.33, 9.51, 4.53], [4.91, 0.31, 2.18], [10.36, 10.21, 8.59], [8.25, 12.61, 11.16], [5.26, 0.51, 6.52], [10.35, 12.39, 7.31], [0.07, 8.56, 9.61], [10.56, 9.86, 11.09], [12.13, 4.28, 7.23], [3.72, 6.95, 5.33], [0.38, 11.89, 6.86], [2.47, 1.25, 1.96], [1.94, 12.91, 13.28], [3.06, 13.45, 5.5], [10.26, 5.4, 6.16], [0.51, 5.8, 12.71], [6.62, 10.59, 2.64], [7.61, 0.56, 9.52], [1.01, 2.14, 7.48], [12.43, 1.85, 6.99], [8.19, 13.8, 3.88], [4.67, 6.32, 8.71], [13.73, 9.93, 1.8], [2.29, 5.81, 8.17], [9.07, 3.29, 3.52], [4.66, 12.83, 11.75], [3.29, 9.32, 8.1], [2.98, 7.2, 1.87], [6.39, 11.65, 8.43], [13.48, 1.95, 13.16], [7.84, 10.72, 0.55], [8.38, 4.6, 9.13], [0.66, 6.09, 10.05]], "Se": [[6.99, 4.1, 2.61], [11.85, 0.06, 8.5], [4.54, 6.2, 0.35], [2.0, 13.74, 7.75], [10.46, 12.16, 11.89], [12.36, 9.05, 7.65], [7.65, 11.55, 4.57], [4.67, 2.79, 7.24], [2.06, 11.29, 5.13], [7.45, 10.51, 10.27], [13.46, 8.71, 3.92], [6.13, 1.24, 4.19], [10.52, 5.17, 3.8], [13.44, 1.85, 1.76], [8.69, 8.91, 7.46], [4.57, 11.74, 2.41], [1.92, 1.42, 4.36], [5.69, 6.94, 6.63], [1.68, 5.47, 2.86], [4.9, 10.65, 6.88], [8.1, 4.68, 6.75], [5.23, 3.57, 11.07], [1.55, 8.58, 0.56], [1.25, 2.9, 9.71], [13.79, 13.61, 12.11], [4.29, 8.37, 10.01], [1.45, 3.53, 12.99], [3.56, 0.87, 12.76], [12.89, 9.52, 11.59], [9.82, 8.98, 2.64], [1.45, 10.59, 9.07], [10.11, 2.25, 1.64], [3.14, 11.1, 12.2], [13.62, 5.07, 5.54]]}}, "density": {"method": "The volume that VASP's r²SCAN+rVV10 gave after the learned potential's quench.", "known_error": "It was about 4% under the measured density in 32 chalcogenide glasses and films.", "g_per_cm3": 4.76}, "thermal_conductivity": {"method": "Calculated by the harmonic theory of Allen and Feldman, in r²SCAN+rVV10 without spin, by our plane-wave PAW DFT code. That relaxed the cell's atoms again at its volume, to 0.003 eV/Å, and found its force constants by perturbation theory, at 300 eV and Γ. They were interpolated to 4×4×4 wavevectors, with the long-ranged forces of the Born charges. A mode's diffusivity sums its couplings to the others by the heat flux, and we gave that sum's delta function a Gaussian's standard deviation of 0.46 meV, which is four spacings of the lower half of the modes. The modes have Bose–Einstein statistics, and the structure is frozen at every temperature. Anharmonicity, the long free paths of sound waves, any electrons' heat and a film's interfaces are left out.", "known_error": "It usually reads low, and it failed its check on changes. For about 35 chalcogenide glasses and films at room temperature, it gave a median of about 0.75 of the measured value, and 0.6 to 1.15 for eight in ten. Most bulk selenides read about 0.7, as did Ge₂Sb₂Te₅, the best-measured film, while one laboratory's films and two Te-rich glasses mostly read high. It followed the changes among bulk Ge–Ga–Se glasses, but among like tellurides it did worse than assuming none. Other temperatures are unchecked, and many such glasses soften or crystallise below 600 K.", "at_300_k_w_per_m_k": 0.2, "along_x_y_and_z_at_300_k_w_per_m_k": [0.217, 0.195, 0.189], "by_temperature_w_per_m_k": {"100 K": 0.175, "150 K": 0.189, "200 K": 0.196, "250 K": 0.199, "300 K": 0.2, "400 K": 0.202, "500 K": 0.203, "600 K": 0.203}}, "dielectric_response": {"method": "Perturbation theory in r²SCAN+rVV10 by our DFT code, on one shifted k-point, with the ions' part from the harmonic modes at Γ. One soft mode can dominate that part in a cell.", "known_error": "These weren't checked against measurements, and defect levels in a quenched cell's gap can inflate them. In 99 chalcogenide cells the electronic constant was a median 6% above that of a method in VASP, and the static one 9%. In this cell, the program warned that the k-points may be too few for this response.", "electronic_dielectric_constant": 12.9, "static_dielectric_constant": 19.1, "mean_born_charges_e": {"As": -0.33, "Ge": 1.82, "Se": -1.89}}, "run_times": ["r²SCAN+rVV10 relaxation, perturbation theory with a field and Allen–Feldman sums in our DFT code (100 atoms): 900 s on 16 vCPUs (AMD EPYC)."]}